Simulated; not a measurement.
{"formula": "Y5GaS9", "space_group": "P-1", "property": "electric field gradients and quadrupole couplings", "method": {"name": "r²SCAN+rVV10", "program": "dft", "known_error": "In our tests on 74 crystals, 83 quadrupole couplings of various elements lay typically 10% from the measured ones, and within 25% four times in five, though small ones can be far off."}, "notes": ["The gradients are for atoms at rest. Vzz is the tensor's principal value of largest size. A coupling is the size of eQVzz/h, for the isotope's tabulated quadrupole moment Q (Stone, IAEA, INDC(NDS)-0833, 2021). A site's number counts its element's sites in the structure's order.", "The remaining notes are on the crystal's structure and ground state.", "The gap in r²SCAN+rVV10 is typically 20 to 30% too narrow, by our tests."], "caution": "Some of these results are doubtful; see the notes after them.", "structure": {"cell": {"a": 7.938, "b": 10.174, "c": 10.308, "alpha": 106.14, "beta": 100.08, "gamma": 101.85}, "sites": [["Y", "2i", 0.0372, 0.1953, 0.4577], ["Y", "2i", 0.1359, 0.8557, 0.2214], ["Y", "2i", 0.2486, 0.4883, 0.0144], ["Y", "2i", 0.3118, 0.8191, 0.8756], ["Y", "2i", 0.3624, 0.1571, 0.7641], ["Ga", "2i", 0.379, 0.5963, 0.474], ["S", "2i", 0.0509, 0.6675, 0.9567], ["S", "2i", 0.0888, 0.9793, 0.813], ["S", "2i", 0.1406, 0.3228, 0.7382], ["S", "2i", 0.1927, 0.659, 0.606], ["S", "2i", 0.2279, 0.0036, 0.4929], ["S", "2i", 0.3323, 0.3528, 0.3995], ["S", "2i", 0.3484, 0.6772, 0.2839], ["S", "2i", 0.4171, 0.9919, 0.1534], ["S", "2i", 0.4812, 0.334, 0.0371]], "relaxed_in": "r²SCAN+rVV10", "starting_structure": "a guess, made by putting other elements into another crystal's structure, and relaxing or resizing it with learned potentials"}, "values": {"sites": {"Y1": {"Vzz_1e21_V_per_m2": 3.75, "asymmetry": 0.64}, "Y2": {"Vzz_1e21_V_per_m2": 4.46, "asymmetry": 0.26}, "Y3": {"Vzz_1e21_V_per_m2": 3.06, "asymmetry": 0.97}, "Y4": {"Vzz_1e21_V_per_m2": -1.87, "asymmetry": 0.69}, "Y5": {"Vzz_1e21_V_per_m2": -2.44, "asymmetry": 0.45}, "Ga": {"Vzz_1e21_V_per_m2": -2.98, "asymmetry": 0.12, "Vzz_axis": "at 20° to its shortest bond (to S)", "isotope": "69Ga", "quadrupole_coupling_size_MHz": 12.3, "highest_NQR_line_MHz": 6.17}, "S1": {"Vzz_1e21_V_per_m2": -0.42, "asymmetry": 0.64, "isotope": "33S", "quadrupole_coupling_size_MHz": 0.702, "highest_NQR_line_MHz": 0.374}, "S2": {"Vzz_1e21_V_per_m2": 1.16, "asymmetry": 0.52, "isotope": "33S", "quadrupole_coupling_size_MHz": 1.95, "highest_NQR_line_MHz": 1.02}, "S3": {"Vzz_1e21_V_per_m2": 1.22, "asymmetry": 0.55, "isotope": "33S", "quadrupole_coupling_size_MHz": 2.04, "highest_NQR_line_MHz": 1.07}, "S4": {"Vzz_1e21_V_per_m2": 10.0, "asymmetry": 0.08, "isotope": "33S", "quadrupole_coupling_size_MHz": 16.8, "highest_NQR_line_MHz": 8.4}, "S5": {"Vzz_1e21_V_per_m2": 1.31, "asymmetry": 0.6, "isotope": "33S", "quadrupole_coupling_size_MHz": 2.2, "highest_NQR_line_MHz": 1.16}, "S6": {"Vzz_1e21_V_per_m2": -10.4, "asymmetry": 0.5, "isotope": "33S", "quadrupole_coupling_size_MHz": 17.5, "highest_NQR_line_MHz": 9.11}, "S7": {"Vzz_1e21_V_per_m2": 8.52, "asymmetry": 0.08, "isotope": "33S", "quadrupole_coupling_size_MHz": 14.3, "highest_NQR_line_MHz": 7.15}, "S8": {"Vzz_1e21_V_per_m2": 0.64, "asymmetry": 0.71, "isotope": "33S", "quadrupole_coupling_size_MHz": 1.08, "highest_NQR_line_MHz": 0.582}, "S9": {"Vzz_1e21_V_per_m2": -0.47, "asymmetry": 0.9, "isotope": "33S", "quadrupole_coupling_size_MHz": 0.783, "highest_NQR_line_MHz": 0.441}}}, "ground_state": {"method": "r²SCAN+rVV10", "program": "dft", "energy_above_hull_meV_per_atom": 30, "magnetic_order": "none"}, "notes_on_the_results": {"notes": ["By Löwdin's projections, Ga's p orbital along the axis of Vzz holds 0.55 electrons, and the two across it 0.54 each on average. These counts move charge from anions to cations, so they compare only between sites with like neighbours, and to about 0.03 electron. In our tests an imbalance of under 0.2 electron followed the gradient poorly.", "Where the asymmetry is near 1, Vzz's sign and axis say little."]}, "run_times": {"this_property": ["r²SCAN+rVV10 single point with electric field gradients (30 atoms, 60 k-points): 29 s on 16 vCPUs (AMD EPYC).", "r²SCAN+rVV10 single point (30 atoms, 60 k-points): 44 s on 16 vCPUs (AMD EPYC).", "Together these used 19 vCPU-minutes."]}}